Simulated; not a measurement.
{"series": "CH2CCHCCH*, on the clean faces of conductors", "what_changes": "the face", "about": "These values are gathered from the members' own records, and the series may have further members that aren't given here. A pair of members is compared in the methods that have both. The methods disagree on it if two put it in opposite orders, each by more than any stated margin, and it's otherwise too close to tell if one is within that margin. Signs are counted likewise. A percentage is null where the mean size is within the margin. Agreement between methods doesn't show that they're right.", "quantities": [{"quantity": "the energy of CH2CCHCCH(g) → CH2CCHCCH*, in eV", "methods_and_checks": ["Plane-wave PAW DFT. rev-vdW-DF2 made the structures and vibrations, from starts that learned potentials proposed, and r²SCAN+rVV10, optB88-vdW and RPBE are single points on those structures. optB88-vdW is close kin to rev-vdW-DF2, so their agreement shows little, and RPBE has no dispersion, so it binds large fragments too weakly. A star marks what is adsorbed. Each fragment is alone in its cell on a clean face, where a film that grows is crowded and rough. Energies are electronic, with no zero-point energy unless they say so. Against 9 binding energies of H, O and small molecules on Ru, Rh and Ir, derived from measurements, the mean absolute error was 0.33 eV (29% of the mean size) in rev-vdW-DF2, 0.49 (43%) in r²SCAN+rVV10, 0.33 (29%) in optB88-vdW and 0.29 (25%) in RPBE. In rev-vdW-DF2, all of them were too strong. RPBE's error is mostly that of NH₃ and two alkanes, which it binds too weakly or not at all. In rev-vdW-DF2, 7 differences between them of over 0.2 eV (0.61 on average) were 25% off, and 100% had the right sign. So rev-vdW-DF2 missed our pass mark (0.2 eV and 25%, with differences under 50% off and 85% right in sign). Trends between faces are barely tested. No measured case had a halogen, a precursor or a large ligand, or was on Mo or a compound."], "members": [{"member": "CoAl(110)", "rev-vdW-DF2": -4.42, "r²SCAN+rVV10": -5.05, "optB88-vdW": -4.16, "RPBE": -3.01}, {"member": "Ir(100)", "rev-vdW-DF2": -5.82, "r²SCAN+rVV10": -6.42, "optB88-vdW": -5.51, "RPBE": -4.24}, {"member": "IrAl(110)", "rev-vdW-DF2": -3.64, "r²SCAN+rVV10": -4.08, "optB88-vdW": -3.39, "RPBE": -2.23}, {"member": "Mo(110)", "rev-vdW-DF2": -6.0, "r²SCAN+rVV10": -6.51, "optB88-vdW": -5.69, "RPBE": -4.46}, {"member": "Mo(111)", "rev-vdW-DF2": -5.31, "r²SCAN+rVV10": -5.79, "optB88-vdW": -4.93, "RPBE": -3.68}, {"member": "Mo(321)", "rev-vdW-DF2": -5.95, "r²SCAN+rVV10": -6.42, "optB88-vdW": -5.68, "RPBE": -4.48}, {"member": "NiAl(100)", "rev-vdW-DF2": -4.55, "r²SCAN+rVV10": -4.85, "optB88-vdW": -4.56, "RPBE": -3.36}, {"member": "NiAl(110)", "rev-vdW-DF2": -2.97, "r²SCAN+rVV10": -3.47, "optB88-vdW": -2.79, "RPBE": -1.54}, {"member": "NiSi(010)", "rev-vdW-DF2": -4.48, "r²SCAN+rVV10": -5.05, "optB88-vdW": -4.28, "RPBE": -3.07}, {"member": "NiSi(111)", "rev-vdW-DF2": -4.38, "r²SCAN+rVV10": -4.87, "optB88-vdW": -4.26, "RPBE": -3.11}, {"member": "PtSi(011)", "rev-vdW-DF2": -3.32, "r²SCAN+rVV10": -3.79, "optB88-vdW": -3.33, "RPBE": -2.44}, {"member": "RhAl(110)", "rev-vdW-DF2": -3.31, "r²SCAN+rVV10": -3.69, "optB88-vdW": -3.11, "RPBE": -1.88}, {"member": "RuAl(100)", "rev-vdW-DF2": -3.07, "r²SCAN+rVV10": -3.26, "optB88-vdW": -2.9, "RPBE": -1.78}, {"member": "ScSi(010)", "rev-vdW-DF2": -3.63, "r²SCAN+rVV10": -3.81, "optB88-vdW": -3.62, "RPBE": -2.3}, {"member": "η₂-CuAl(001)", "rev-vdW-DF2": -3.08, "r²SCAN+rVV10": -3.07, "optB88-vdW": -3.25, "RPBE": -1.89}, {"member": "θ-CuAl₂(001)", "rev-vdW-DF2": -3.44, "r²SCAN+rVV10": -3.66, "optB88-vdW": -3.5, "RPBE": -2.43}], "agreement": {"margin": 0.05, "all methods but RPBE": {"on_each_member's_sign": {"agree": 16, "disagree": 0}, "on_each_pair's_order": {"agree": 102, "disagree": 10, "too_close_to_tell": 8}}, "all methods": {"on_each_member's_sign": {"agree": 16, "disagree": 0}, "on_each_pair's_order": {"agree": 100, "disagree": 13, "too_close_to_tell": 7}}, "r²SCAN+rVV10 against rev-vdW-DF2": {"on_each_member's_sign": {"agree": 16, "disagree": 0}, "on_each_pair's_order": {"agree": 105, "disagree": 5, "too_close_to_tell": 10}, "mean_difference": -0.401, "mean_absolute_difference_as_percent_of_the_mean_size": 9.6, "mean_absolute_difference_in_changes_between_members_as_percent_of_their_mean_size": 16.2}, "optB88-vdW against rev-vdW-DF2": {"on_each_member's_sign": {"agree": 16, "disagree": 0}, "on_each_pair's_order": {"agree": 112, "disagree": 2, "too_close_to_tell": 6}, "mean_difference": 0.151, "mean_absolute_difference_as_percent_of_the_mean_size": 4.3, "mean_absolute_difference_in_changes_between_members_as_percent_of_their_mean_size": 14.6}, "RPBE against rev-vdW-DF2": {"on_each_member's_sign": {"agree": 16, "disagree": 0}, "on_each_pair's_order": {"agree": 108, "disagree": 4, "too_close_to_tell": 8}, "mean_difference": 1.34, "mean_absolute_difference_as_percent_of_the_mean_size": 31.9, "mean_absolute_difference_in_changes_between_members_as_percent_of_their_mean_size": 18.3}}}]}